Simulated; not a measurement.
{"formula": "NiPt2", "space_group": "P2_1/c", "property": "magnetic ground state among collinear orders", "method": {"name": "r²SCAN", "program": "dft", "known_error": "On metals of V to Ni other than oxides and halides in our tests, it told rightly whether a magnet has a net moment or is an antiferromagnet in 82 of 96, made strong magnets' net moments 14% too large on average, and gave moments to 13 of 22 that have no magnetic order. Its competing phases and elements may have used any of our builds. Put on one zero, their energies agreed within 0.13 meV per atom in nine of ten, but about one magnetic run in fifty ended in another state."}, "notes": ["The moments are spins alone, and a site's is that within a sphere whose radius is about 0.4 of its atom's shortest bond.", "A label such as Pt1 counts that element's sites, in the structure's order.", "The values with spin–orbit coupling rest on a further run, with no atom moved and the spins started along c. All the others leave it out.", "Moments that are too large can reverse the polarisation's sign, as they do in iron.", "In our tests r²SCAN made most magnetic metals' net moments too large, a few by over half. A weak moment can be several times too large, and even a large one may not be real."], "caution": "Some of these results are doubtful; see the notes after them.", "structure": {"cell": {"a": 6.576, "b": 5.401, "c": 4.744, "beta": 90.73}, "sites": [["Ni", "4e", 0.1658, 0.1256, 0.4205], ["Pt", "4e", 0.1526, 0.6285, 0.4023], ["Pt", "4e", 0.4984, 0.1247, 0.7458]], "relaxed_in": "r²SCAN", "starting_structure": "a calculated one from the Alexandria database"}, "values": {"magnetic_order": "ferromagnetic", "kind_of_order_is_decided_in_this_method": true, "net_moment_μB_per_formula_unit": 1.62, "magnetisation_T": 0.45, "site_moments_μB": {"Ni": 1.08, "Pt1": 0.38, "Pt2": 0.24}, "spin_polarisation_at_fermi_level_percent": -46, "with_spin_orbit": {"sizes_of_spin_moments_μB": {"Ni": 1.05, "Pt": {"from": 0.23, "to": 0.36}}, "net_spin_moment_μB_per_formula_unit": 1.56}, "without_it_on_the_same_k_points": {"sizes_of_spin_moments_μB": {"Ni": 1.09, "Pt": {"from": 0.25, "to": 0.39}}, "net_spin_moment_μB_per_formula_unit": 1.64}, "list_of_orders": [{"order": "parallel spins", "energy_meV_per_magnetic_atom": 0}, {"order": "spins opposed in none of the Ni–Ni pairs at 2.68 Å, none at 2.73 Å and half at 4.66 Å", "energy_meV_per_magnetic_atom": 27}, {"order": "spins opposed in all of the Ni–Ni pairs at 2.68 Å, none at 2.73 Å and half at 4.66 Å (0.1 μB on Pt)", "energy_meV_per_magnetic_atom": 49}, {"order": "spins opposed in all of the Ni–Ni pairs at 2.68 Å, all at 2.73 Å and half at 4.66 Å (no moment on Pt)", "energy_meV_per_magnetic_atom": 54}]}, "ground_state": {"method": "r²SCAN", "program": "dft", "energy_above_hull_meV_per_atom": 39}, "notes_on_the_results": {"notes": ["By their coarse meshes of k-points, the list's energies can be several meV off.", "The polarisation is averaged over about 0.1 eV, and is negative since it favours the minority spin.", "The crystal lies 39 meV per atom above another structure of this formula, one from Alexandria in space group I4/mmm.", "This is the lowest state found from 19 collinear starts. The list's distances and energies, per Ni, are from rougher runs with fewer k-points, on the structure relaxed from parallel spins. With the two compared states relaxed and with the full k-points, the best other state lies 23 meV per Ni higher. The list leaves out further states, from +59 up."]}}